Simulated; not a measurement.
{"step": "SiCH2CHCH2* → CH2CHCH2* + Si*", "face": "NiSi(111)", "about": "Part of a network of reactions for the thermal atomic layer deposition of NiSi on itself. The slab was cut from the crystal at rev-vdW-DF2's lattice (a = 5.156, b = 3.364, c = 5.600 Å), and is 8.2 Å thick, with its lowest 57% of atoms held and Ni and Si outermost. In rev-vdW-DF2 it had the lowest surface energy, by only 1 to 3%, of 39 endings of 9 low-index faces that aren't polar, each in its smallest cell, at chemical potentials midway between those of the film's equilibria with its two neighbouring solids. In rev-vdW-DF2's tests of this slab with Cl, CO and an adatom, a finer k-mesh than the energies' moved an energy of adsorption by up to 0.01 eV (0.8%), a wider cell (where the site was the same) by 0.009 eV (0.7%), and more held layers by 0.03 eV (2.3%), where the percentages are of those energies' mean size.", "method": "Plane-wave PAW DFT in our DFT code. rev-vdW-DF2 made the structures and vibrations, from starts that learned potentials proposed, and r²SCAN+rVV10, optB88-vdW and RPBE are single points on those structures. optB88-vdW is close kin to rev-vdW-DF2, so their agreement shows little, and RPBE has no dispersion, so it binds large fragments too weakly. A star marks what is adsorbed. Each fragment is alone in its cell on a clean face, where a film that grows is crowded and rough. Energies are electronic, with no zero-point energy unless they say so. The slab is Ni42Si48, with its lowest 51 atoms held, in a cell of 1.16 nm² by 25 Å, with a dipole correction. Its k-mesh is 2×2 shifted for structures and 3×3 shifted for energies, which are extrapolated from a Gaussian smearing of 0.2 eV. Each energy had a search for lower electronic states. rev-vdW-DF2's also tested for a magnet, and the other methods have spin only where it found one. Wavenumbers are with the slab held still, so by the reduced mass the stretch of a bond to one of its atoms is too low, by up to about half where that atom is much the lighter. Reactants and products are each at their lowest found, and apart, from runs that aren't among those timed here. Atoms count as bonded within 1.22 times the sum of their covalent radii plus 0.1 Å, and hollows of different stacking aren't told apart.", "search": "The learned potential PET-MAD began 18 scans and 40 guesses with the bonds half made, and refined the lowest, which it also tried at 24 other places. Another learned potential climbed from 32 copies of the lowest tops. DFT tried 3 of the lowest paths, and a lower one may exist. Moves between sites and conformers are taken to be faster than the step. One calculator jumped between all these structures, which is the likely cause of any warning on its trajectory's energy.", "known_errors": ["Against 15 barriers of small molecules on Ru, Rh, Ir and NiAl, derived from measurements (three are those of functionals that match molecular beams, one of them RPBE), the mean absolute error was 0.41 eV (46% of the mean size) in rev-vdW-DF2, 0.50 (55%) in r²SCAN+rVV10, 0.35 (39%) in optB88-vdW and 0.16 (18%) in RPBE. On average rev-vdW-DF2 put the 7 from the gas 0.56 eV (77%) too low, the 5 splittings on the surface 0.29 eV (31%) too low and the 3 recombinations 0.28 eV (22%) too high. In rev-vdW-DF2, 29 differences between them of over 0.2 eV (0.87 on average) were 58% off, and 86% had the right sign. So rev-vdW-DF2 missed our pass mark (0.2 eV and 25%, with differences under 50% off and 85% right in sign). RPBE met it. Trends between faces are barely tested. No measured case had a halogen, a precursor or a large ligand, or was on Mo or a silicide.", "A random 162 steps were searched again on PET-MAD alone, about three times as hard and from another seed. In rev-vdW-DF2 its top was over 0.1 eV lower (about 14% of a typical barrier) in 24, and that much higher in 11. Only 10 of the lower ones were converged saddles that lead to the products, and those were at most 0.5 eV lower.", "As a test of the program alone, VASP made r²SCAN+rVV10 single points on the same structures for 1099 steps of smaller fragments without spin. Its barriers differed from our DFT code's by a mean 0.004 eV (0.6% of their mean size), and by at most 0.03."], "outcome": "The top is a saddle that was converged on DFT's forces, with a negative curvature along its mode. DFT relaxations from its two sides gave the structures before and after it. Those could stop at 0.05 eV/Å, so either may be a shelf and no true minimum.", "top_above_the_reactants_eV": {"rev-vdW-DF2": 0.23, "r²SCAN+rVV10": 0.33, "optB88-vdW": 0.19, "RPBE": 0.07, "range": "0.26 eV, 127% of their mean size (0.14 eV without RPBE)"}, "reaction_energy_eV": {"rev-vdW-DF2": -0.86, "r²SCAN+rVV10": -0.93, "optB88-vdW": -0.88, "RPBE": -0.83, "range": "0.10 eV, 11% of their mean size (0.07 eV without RPBE)", "signs": "agree"}, "rates": {"about": "By transition-state theory, at kT/h over the highest in free energy of the top and the two sides, with no tunnelling, diffusion or count of equivalent paths. Where two fragments meet, a constant is per site, and is to be multiplied by both coverages. The adsorbate's atoms vibrate harmonically on a rigid slab, with imaginary modes and those under 50 cm⁻¹ raised to that, which understates the entropy of what is loosely bound.", "°C": [200, 300, 400], "forward": {"rev-vdW-DF2_zero_point_change_to_the_top_eV": -0.05, "rev-vdW-DF2_prefactor_over_the_top_at_300_°C_per_s": "4.3e+13", "log10_rate_constant_per_s": {"rev-vdW-DF2": [11.6, 12.0, 12.3], "r²SCAN+rVV10": [10.5, 11.1, 11.6], "optB88-vdW": [12.0, 12.4, 12.7], "RPBE": [13.0, 13.1, 13.1], "range": [2.5, 2.0, 1.5], "range_without_RPBE": [1.5, 1.3, 1.1]}}, "backward": {"rev-vdW-DF2_zero_point_change_to_the_top_eV": -0.03, "rev-vdW-DF2_prefactor_over_the_top_at_300_°C_per_s": "4.3e+13", "log10_rate_constant_per_s": {"rev-vdW-DF2": [2.2, 4.3, 5.7], "r²SCAN+rVV10": [0.5, 2.9, 4.5], "optB88-vdW": [2.5, 4.5, 5.9], "RPBE": [4.0, 5.6, 6.8], "range": [3.5, 2.7, 2.3], "range_without_RPBE": [2.0, 1.6, 1.4]}}}, "in_rev-vdW-DF2": {"apart": {"SiCH2CHCH2*": "C to 1 Si (×2); Si to 3 Ni and 3 Si", "CH2CHCH2*": "C to 1 Si (×3)", "Si*": "Si to 2 Ni and 3 Si"}, "along_the_path": {"before": {"eV_against_the_top_on_the_structures_mesh": 0.0, "parting_C6–Si9_Å": 2.16, "bonded": "C to 1 Si; Si to 2 Ni and 3 Si"}, "top": {"eV_against_the_top_on_the_structures_mesh": 0.0, "parting_C6–Si9_Å": 2.3, "bonded": "C to 1 Si; Si to 2 Ni and 3 Si"}, "after": {"eV_against_the_top_on_the_structures_mesh": -0.13, "parting_C6–Si9_Å": 3.37, "bonded": "C to 1 Si; Si to 2 Ni and 3 Si"}}, "at_the_top": {"bonds_to_the_slab_Å": {"C1–Si(s)": [1.99], "Si9–Si(s)": [2.39, 2.39, 2.46], "Si9–Ni(s)": [2.56, 2.56]}, "own_bonds_Å": {"C1–H2": 1.1, "C1–H3": 1.1, "C1–C4": 1.46, "C4–H5": 1.09, "C4–C6": 1.4, "C6–H7": 1.09, "C6–H8": 1.1, "C6–Si9": 2.3}, "bader_charge_e": -0.35, "bader_charges_e": {"C1": -0.54, "H2": 0.04, "H3": 0.03, "C4": -0.02, "H5": 0.04, "C6": -0.23, "H7": 0.05, "H8": 0.04, "Si9": 0.22}, "work_function_eV": {"clean": 4.92, "with_it": 4.29}, "d_band_centre_of_the_bonded_atoms_when_clean_eV": -2.1, "largest_move_of_a_slab_atom_Å": 0.28, "wavenumbers_cm-1": "44i 85 149 163 192 270 291 329 387 474 721 740 867 890 961 996 1017 1186 1230 1361 1409 1473 2943 3000 3009 3044 3091", "structure_Å": "C1 0.00 0.00 2.01; H2 -0.49 0.93 2.35; H3 -0.57 -0.88 2.32; C4 1.42 -0.04 2.37; H5 1.95 0.91 2.35; C6 2.17 -1.20 2.61; H7 3.15 -1.07 3.08; H8 1.63 -2.11 2.89; Si9 2.90 -2.15 0.65; Si(s) -0.09 0.13 0.03; Ni(s) 4.27 -1.31 -1.35; Si(s) 2.21 -0.35 -0.75; Si(s) 1.91 -4.15 -0.21; Ni(s) 0.55 -2.17 -0.36; Si(s) 5.14 -3.00 0.13"}}, "run_times": ["a search for a fragment's poses with the learned potential PET-MAD (99 atoms): 892 s on 16 vCPUs (AMD EPYC).", "a search for a step's saddles with the learned potential PET-MAD (99 atoms): 1,273 s on 16 vCPUs (AMD EPYC).", "rev-vdW-DF2 search for a saddle and its ends in our DFT code, with the learned potential PET-MAD choosing the steps, 2 runs (99 atoms): 436 to 638 s each on 16 vCPUs (AMD EPYC).", "rev-vdW-DF2 relaxation of a slab in our DFT code (90 atoms): 40 s on 16 vCPUs (AMD EPYC).", "rev-vdW-DF2 single point on a slab in our DFT code, with a search for lower electronic states, 3 runs (90 to 99 atoms): 27 to 355 s each on 16 vCPUs (AMD EPYC).", "r²SCAN+rVV10 single point on a slab in our DFT code, with a search for lower electronic states, 2 runs (90 to 99 atoms): 126 to 224 s each on 16 vCPUs (AMD EPYC).", "optB88-vdW single point on a slab in our DFT code, with a search for lower electronic states, 2 runs (90 to 99 atoms): 44 to 76 s each on 16 vCPUs (AMD EPYC).", "RPBE single point on a slab in our DFT code, with a search for lower electronic states, 2 runs (90 to 99 atoms): 29 to 53 s each on 16 vCPUs (AMD EPYC).", "searches for saddles and their ends with a learned potential, and not DFT (99 atoms): 19 s on one shared H100.", "rev-vdW-DF2 force constants of an adsorbate by finite differences in our DFT code, 2 runs (99 atoms): 388 to 642 s each on 16 vCPUs (AMD EPYC)."]}